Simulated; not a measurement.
{"formula": "Zr2Se3S3", "space_group": "Pm", "property": "lattice thermal conductivity", "of": {"temperature_K": 600}, "method": {"name": "the phonons' Boltzmann equation with three-phonon, four-phonon and isotope scattering, and wave-like tunnelling between branches, on forces from r²SCAN+rVV10", "program": "The DFT code, phono3py 4.13 and FourPhonon 1.3, with our own scripts for the force constants", "known_error": "In our test of r²SCAN+rVV10 near 300 K on 14 crystals of layers or chains, and none of molecules, it was typically a factor of 1.4 from the measured value, and mostly too high."}, "notes": ["Se and S are ordered here on sites with like surroundings, over which a real sample may mix them at random. The conductivity is the ordered model's. Scattering by disorder is left out, so the disordered alloy's may be several times lower, above all where it mixes unlike masses.", "The conductivity is a mean over directions, for the perfect lattice as it is at 0 K, whether or not that survives to this temperature.", "The force constants were fitted to the forces in 178 randomly displaced supercells, with Born charges found by perturbation theory with r²SCAN.", "Across weak bonds the value is the least sure: in three layered crystals, other random supercells moved it by 11 to 24%, and the ratio of the best direction to the worst by up to 37%.", "The strongest bonds set the cubic forces' share, which says little of a loosely held atom.", "The carriers' medians are weighted by the heat that each mode carries, and that of the free path needn't be the product of the other two. These medians follow whichever modes still carry the heat, so more scattering can raise them.", "The carriers' speed along a direction is only its part that way, and the figures that name no direction are of the mean.", "Branches are counted from the lowest at each wavevector.", "The phonons' mesh has 1,309 wavevectors, and a listed mode's share of the heat is that of all its equivalent wavevectors together. The modes nearest Γ also stand for the longer waves that the mesh misses, so their shares, and those of the lowest frequencies, depend on the mesh.", "Tunnelling between branches is in the conductivity, and is left out of the shares of the heat and of the medians.", "An element's sites are numbered in the order in which the structure lists them.", "Wavevectors q are in the reciprocal axes of the conventional cell."], "caution": "The crystal's structure or ground state is in some doubt; see the notes after the results.", "structure": {"cell": {"a": 5.344, "b": 3.707, "c": 9.338, "beta": 97.82}, "sites": [["Zr", "1a", 0, 0, 0], ["Zr", "1b", 0.4259, 0.5, 0.6782], ["Se", "1a", 0.1746, 0, 0.495], ["Se", "1a", 0.4753, 0, 0.8962], ["Se", "1b", 0.9498, 0.5, 0.7826], ["S", "1a", 0.5941, 0, 0.5193], ["S", "1b", 0.2358, 0.5, 0.1633], ["S", "1b", 0.8482, 0.5, 0.1671]], "relaxed_in": "r²SCAN+rVV10", "starting_structure": "a calculated one from the Materials Project"}, "values": {"conductivity_W_per_m_K": 3.8, "conductivity_by_axis_W_per_m_K": {"a": 3.4, "b": 7.3, "c": 0.66}, "principal_conductivities_W_per_m_K": [0.62, 3.4, 7.3], "isotopically_pure_conductivity_W_per_m_K": 3.8, "conductivity_in_100_nm_grains_W_per_m_K": 2.6, "conductivity_by_axis_within_one_100_nm_grain_W_per_m_K": {"a": 2.4, "b": 5.2, "c": 0.39}, "frequency_below_which_heat_is_carried_in_100_nm_grains_cm-1": {"50%": 60, "90%": 145}, "percent_of_heat_by_the_lowest_three_branches_in_100_nm_grains": 71, "lattice_thermal_diffusivity_mm2_per_s": 2.1, "isochoric_heat_capacity_MJ_per_m3_K": 1.77, "heat_carriers": {"median_free_path_nm": 30, "median_speed_km_per_s": 2.4, "median_lifetime_ps": 9.7, "percent_of_heat_capacity_that_carries_half_the_heat": 1.3}, "heat_carriers_along_the_best_direction": {"median_speed_km_per_s": 2.2, "median_lifetime_ps": 8.9, "percent_of_heat_capacity_that_carries_half_the_heat": 1.0}, "heat_carriers_along_the_worst_direction": {"median_speed_km_per_s": 1.4, "median_lifetime_ps": 39, "percent_of_heat_capacity_that_carries_half_the_heat": 0.08}, "frequency_below_which_heat_is_carried_cm-1": {"50%": 47, "90%": 128}, "percent_of_heat_by_frequency_cm-1": {"0 to 20": 14, "20 to 40": 29, "40 to 60": 18, "60 to 80": 15, "80 to 100": 9, "100 to 120": 4, "120 to 140": 3, "140 to 160": 3, "160 to 180": 2, "over 180": 3}, "percent_of_heat_by_branch": {"1": 23, "2": 27, "3": 29, "4": 6, "5": 2, "6": 2, "7 to 24": 11}, "modes_that_carry_the_most_heat": [{"branch": 2, "at": "q = (0, 1/17, 0)", "equivalent_wavevectors": 2, "frequency_cm-1": 14, "speed_km_per_s": 2.6, "lifetime_ps": 250, "percent_of_heat": 3.0}, {"branch": 3, "at": "q = (0, 1/17, 0)", "equivalent_wavevectors": 2, "frequency_cm-1": 29, "speed_km_per_s": 5.4, "lifetime_ps": 56, "percent_of_heat": 2.9}, {"branch": 2, "at": "q = (1/11, 0, 0)", "equivalent_wavevectors": 2, "frequency_cm-1": 14, "speed_km_per_s": 2.5, "lifetime_ps": 220, "percent_of_heat": 2.6}, {"branch": 3, "at": "q = (1/11, 1/17, 0)", "equivalent_wavevectors": 4, "frequency_cm-1": 36, "speed_km_per_s": 4.6, "lifetime_ps": 37, "percent_of_heat": 2.5}, {"branch": 3, "at": "q = (0, 1/17, 1/7)", "equivalent_wavevectors": 4, "frequency_cm-1": 31, "speed_km_per_s": 5.0, "lifetime_ps": 31, "percent_of_heat": 2.3}, {"branch": 3, "at": "q = (1/11, 1/17, −1/7)", "equivalent_wavevectors": 4, "frequency_cm-1": 37, "speed_km_per_s": 4.5, "lifetime_ps": 33, "percent_of_heat": 2.0}, {"branch": 1, "at": "q = (0, 1/17, 1/7)", "equivalent_wavevectors": 4, "frequency_cm-1": 15, "speed_km_per_s": 2.3, "lifetime_ps": 94, "percent_of_heat": 1.6}, {"branch": 3, "at": "q = (1/11, 1/17, 1/7)", "equivalent_wavevectors": 4, "frequency_cm-1": 38, "speed_km_per_s": 4.4, "lifetime_ps": 25, "percent_of_heat": 1.3}], "heat_capacity_weighted_anharmonic_linewidth_percent_of_frequency": 2.7, "cubic_forces_at_classical_thermal_displacements_percent_of_harmonic": 24, "four_phonon_percent_of_heat_carrying_phonons_scattering": 12, "tunnelling_percent_of_conductivity": 4}, "ground_state": {"method": "r²SCAN+rVV10", "program": "dft", "energy_above_hull_meV_per_atom": 50, "magnetic_order": "none"}, "notes_on_the_results": {"notes": ["The direction of the lowest principal value lies 1° from the normal to a and b.", "The conductivity would be 17% higher without four-phonon scattering, and 4% lower in the relaxation-time approximation.", "Our own correction for the longest sound waves, which phono3py's mesh samples poorly, gives 10% of the conductivity.", "The grains' walls are taken to scatter every phonon. The conductivity in grains includes 0.15 W/(m K) of tunnelling, which was calculated again with the walls' scattering added to the modes' widths. The values by axis within one grain include tunnelling.", "Tunnelling isn't calculated again for the mean values without four-phonon scattering and with one isotope of each element, but is held at 0.15 W/(m K).", "By the fitted force constants, the lowest optical mode at Γ is 71 cm⁻¹, moving the atoms mostly along a, with 50% of its kinetic energy on Se (44% on Se1), 29% on S (16% on S1) and 20% on Zr (17% on Zr1); and the lowest mode of the waves that double the cell, at q = (0, 0, 1/2), is 14 cm⁻¹, moving the atoms mostly along a, with 47% of its kinetic energy on Se (17% on Se3 and 16% on Se2), 37% on Zr (19% on Zr2 and 19% on Zr1) and 16% on S. Under 40 cm⁻¹ the fit can be off by tens of cm⁻¹, and can hide a weak instability. A mode can be low because its atoms are heavy, so these shares needn't show which atom is held most loosely.", "A separate calculation of its harmonic spectrum, by frozen waves, found no imaginary mode at its own wavevectors.", "The remaining notes are on the crystal's structure and ground state.", "At its size, the gap in r²SCAN+rVV10 is typically 20 to 40% too narrow, by our tests, and can be under half the real one."]}, "run_times": {"this_property": ["Drawing of randomly displaced supercells: 2 s on 4 vCPUs (AMD EPYC).", "r²SCAN+rVV10 single point, 138 runs: from 7 s (32 atoms, 2×2×2 k-mesh) to 20 s (40 atoms, 18 k-points) on 16 vCPUs, summing to 25 min.", "r²SCAN+rVV10 single point, 44 runs (24 atoms): from 13 s (10 k-points) to 22 s (12 k-points) on 4 vCPUs (AMD EPYC), summing to 14 min.", "r²SCAN DFPT permittivity and Born charges with their ground state (8 atoms, 126 k-points, 480-point k-mesh for the density and further k-points of its own for the field's response): 92 s on 16 vCPUs (AMD EPYC).", "phono3py and FourPhonon, phonon Boltzmann transport with three-phonon scattering and randomly sampled four-phonon processes, after a fit of force constants to given forces (8 atoms, 1,309 three-phonon q-points): 5.5 min on 16 vCPUs (AMD EPYC).", "Together these used 9.4 vCPU-hours."]}}